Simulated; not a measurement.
{"formula": "CsNaRhCl6", "space_group": "P312", "property": "refractive index and optical absorption", "method": {"name": "r²SCAN+rVV10 by independent particles, moved to HSE06's gap, without excitons, local fields, phonons or spin–orbit coupling", "program": "dft", "known_error": "We have no test on magnets, and in our tests on 54 other crystals with direct gaps over 1.2 eV, it missed the refractive index measured below the gap by 3% on average."}, "notes": ["The onsets share the error of HSE06's gap. In our one test on a magnet of a 4d or 5d metal HSE06's gap was about 2 eV wider than the measured one, and in 44 magnetic insulators of 3d metals it missed by 0.7 eV on average.", "The remaining notes are on the crystal's structure and ground state.", "Without a U, the gap in r²SCAN+rVV10 of a compound with moments on an open d shell can be several times too narrow.", "r²SCAN+rVV10 can choose the wrong magnetic order, or give one to a crystal that really has none."], "caution": "Some of these results are doubtful; see the notes after them.", "values": {"refractive_index_at_long_wavelengths": 1.94, "electronic_permittivity": 3.76, "refractive_index_at_589_nm": 1.88, "refractive_index_at_589_nm_by_polarisation": {"across c": 1.8, "along c": 2.04}, "birefringence_at_long_wavelengths": 0.162, "birefringence_at_589_nm": 0.232, "abbe_number": null, "onset_of_direct_absorption_at_1_per_μm_eV": 1.53, "onset_above_band_gap_eV": 0.17, "onset_of_direct_absorption_at_10_per_μm_eV": 1.56, "direct_absorption_at_589_nm_per_μm": 3.3, "efficiency_of_an_ideal_solar_cell_0.5_μm_thick_by_direct_absorption_percent": 24.2}, "structure": {"cell": {"a": 6.677, "c": 7.472}, "sites": [["Cs", "1a", 0, 0, 0], ["Na", "1d", "1/3", "2/3", 0.5], ["Rh", "1f", "2/3", "1/3", 0.5], ["Cl", "6l", 0.3848, 0.0469, 0.6798]], "relaxed_in": "r²SCAN+rVV10", "starting_structure": "a calculated one from the Alexandria database"}, "ground_state": {"method": "r²SCAN+rVV10", "program": "dft", "energy_above_hull_meV_per_atom": 104, "magnetic_order": "antiferromagnetic", "kind_of_order_is_decided_in_this_method": false}, "notes_on_the_results": {"notes": ["Every transition is moved up by 1.31 eV, which makes the least direct gap 1.53 eV, as in HSE06. The band gap in HSE06 is 1.36 eV, and without phonons nothing is absorbed between the two.", "The transition across r²SCAN+rVV10's least direct gap is forbidden or nearly so: its Kane energy 2|p|²/m is under 0.01 eV. No transition at that point up to 3.0 eV higher has a mean Kane energy of 1 eV. But absorption is strong just above that gap, so the transition across the least direct gap doesn't describe the edge.", "Some polarisation reaches 1 per μm at 1.53 eV, and at 2.02 eV all of them do, a spread of 0.49 eV. By axis, it is first reached at 1.53 eV across c and 2.02 eV along c. In between, the strongest absorption falls back to 0.42 per μm, at 1.94 eV.", "Up to 9 eV, the mean ε₂, smoothed by 0.1 eV, has 6 peaks, of which the lowest in energy and the most prominent are 3.4 at 1.6 eV, 2.1 at 2.8 eV, 4.9 at 4.8 eV and 9.4 at 6.4 eV.", "Light of 589 nm lies above the direct gap, so the index there is the real part of a complex one, which we haven't tested and which can change fast with the wavelength. The mean index rises by 0.4826 from 656 to 486 nm, for an Abbe number of 1.8, which doesn't count, since the crystal absorbs at or near those wavelengths.", "Sunlight (AM1.5G) offers 34.5 mA/cm² above the band gap of 1.36 eV, of which a film 500 nm thick on a mirror, with no reflection at its front, absorbs 25.0 by direct transitions. With only the radiative loss of a perfect absorber with that gap, a film's efficiency would be 24.2%. That is as uncertain as the absorption near the edge.", "The shift exceeds the gap that it corrects, so the strength of the absorption near the edge is uncertain. Where that absorption is strong, the index is uncertain too, even at long wavelengths. In a magnet one shift for all transitions is crude, and those within an ion's own shell, which colour many such crystals, are missing.", "The remaining notes are on the crystal's structure and ground state.", "The magnetic order is undecided, since the lowest states are too close to rank with confidence.", "The Rh ions lie on a symmetry axis and, by a rough count from the net moment, may have their d level partly filled. Uniform strains that split it led to no clearly lower state, but no run started from a Jahn–Teller distortion that alternates from ion to ion. So r²SCAN+rVV10 could have missed a gap that needs such a distortion, or an order of the orbitals or charges.", "The ground state leaves out spin–orbit coupling, which is strong on Rh, and can change or remove the moments, and with them the order and any gap."]}, "run_times": {"this_property": ["HSE06 single point with band energies (18 atoms, 12 k-points, bands at 2 k-points, spin-polarised): 43 s on 16 vCPUs (Intel Xeon).", "r²SCAN+rVV10 single point with independent-particle optics (18 atoms, 256 k-points, 187 bands, k·p interpolation between the k-points, spin-polarised): 2.7 min on 16 vCPUs (Intel Xeon).", "r²SCAN+rVV10 single point with independent-particle optics (18 atoms, 256 k-points, 1 k-point for the optics, 34 empty bands, spin-polarised): 7.2 min on 16 vCPUs (Intel Xeon).", "Together these used 2.8 vCPU-hours."]}}